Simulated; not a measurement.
{"series": "A molecule breaks one of a surface atom's bonds (the proton's relay: none; the surface: Si(100)-(2×1), with one H on each dimer atom; the site: 1; the bond: to *SiH (a dimer bond); the atom's end groups: H; the atom's bonds to the solid: 3; the strain, in %: -2)", "what_changes": "the etchant", "about": "These values are gathered from the members' own records, and the series may have further members that aren't given here. A pair of members is compared in the methods that have both. The methods disagree on it if two put it in opposite orders, each by more than any stated margin, and it's otherwise too close to tell if one is within that margin. Signs are counted likewise. A percentage is null where the mean size is within the margin. Agreement between methods doesn't show that they're right.", "quantities": [{"quantity": "the largest rise on the whole way from the reactants to the products, any desorption included, in eV", "methods_and_checks": [{"for": ["F₂", "HCl"], "about": "Plane-wave PAW DFT on slabs in VASP 6.6.1, with no zero-point terms. A learned potential proposed the structures, r²SCAN+rVV10 converged them, and any other method is a single point on those. Where 17 saddles from the same search were set against experiments, mostly for small molecules on silicon and metals, r²SCAN+rVV10's energy from the gas was off by 0.38 eV on average (70% of their mean size), and too low in 16. Against seven measured activation energies of eliminations from silanes, halodisilanes and germanes in the gas, r²SCAN+rVV10 with zero-point terms was off by 0.18 eV on average (8%), and missed our mark on the changes between like reactions (0.28 eV off, or about 100% of their mean size). On those molecules ωB97M-V (7%) and CCSD(T) (5%) met our marks. The highest step of one atom's removal didn't predict the measured activation energies of eight whole etches of Si and SiO₂, and missed our mark. Three of those, all by halogens or their atoms, had a stage for which no path to a stable product was found, and the other five were off by 0.8 eV on average (about 80%). These checks, and any counts of repeated searches, are from calculations in our DFT code, another code. The quickest 26 of 28 steps that were searched afresh in both codes had the same sort of outcome, though in one a search found only a part of the path. Their r²SCAN+rVV10 barriers and other energies differed by a mean 0.018 eV (under 2%), and by at most 0.05 eV but for two reaction energies (0.13 and 0.28 eV), whose searches probably found different products. The other 2 weren't compared. RPBE has no dispersion term, so can put a state that dispersion binds, as it does a large adsorbed molecule, far too high. The methods' agreement is therefore also counted without it. A value “on a cluster” is a hybrid's on the slab, corrected to the named method on a cluster that is cut from it, and so isn't independent of that hybrid's."}, {"for": ["H₂O₂"], "about": "Plane-wave PAW DFT on slabs in VASP 6.6.1, with no zero-point terms. A learned potential proposed the structures, r²SCAN+rVV10 converged them, and any other method is a single point on those. Where 17 saddles from the same search were set against experiments, mostly for small molecules on silicon and metals, r²SCAN+rVV10's energy from the gas was off by 0.38 eV on average (70% of their mean size), and too low in 16. Against seven measured activation energies of eliminations from silanes, halodisilanes and germanes in the gas, r²SCAN+rVV10 with zero-point terms was off by 0.18 eV on average (8%), and missed our mark on the changes between like reactions (0.28 eV off, or about 100% of their mean size). On those molecules ωB97M-V (7%) and CCSD(T) (5%) met our marks. The highest step of one atom's removal didn't predict the measured activation energies of eight whole etches of Si and SiO₂, and missed our mark. Three of those, all by halogens or their atoms, had a stage for which no path to a stable product was found, and the other five were off by 0.8 eV on average (about 80%). These checks, and any counts of repeated searches, are from calculations in our DFT code, another code. The quickest 26 of 28 steps that were searched afresh in both codes had the same sort of outcome, though in one a search found only a part of the path. Their r²SCAN+rVV10 barriers and other energies differed by a mean 0.018 eV (under 2%), and by at most 0.05 eV but for two reaction energies (0.13 and 0.28 eV), whose searches probably found different products. The other 2 weren't compared. RPBE has no dispersion term, so can put a state that dispersion binds, as it does a large adsorbed molecule, far too high. The methods' agreement is therefore also counted without it."}], "members": [{"member": "F₂", "note": "No saddle was found. Its own record lists a doubt. A search for the etchant's first reaction there has a record of its own. Its path was found by leading the etchant in along one line, and a free one may react elsewhere first. Its molecule's second half binds only later, and may well land elsewhere.", "r²SCAN+rVV10": 0.0}, {"member": "HCl", "note": "Its own record lists a doubt.", "r²SCAN+rVV10": 1.35, "CCSD(T) on a cluster": 1.63, "HSE06-D3(BJ)": 1.47, "rev-vdW-DF2": 1.23, "RPBE": 1.62, "ωB97M-V on a cluster": 1.54}, {"member": "H₂O₂", "note": "No path was found. A search for the etchant's first reaction there has a record of its own."}]}, {"quantity": "the reaction energy, in eV", "methods_and_checks": [{"for": ["F₂", "HCl"], "about": "Plane-wave PAW DFT on slabs in VASP 6.6.1, with no zero-point terms. A learned potential proposed the structures, r²SCAN+rVV10 converged them, and any other method is a single point on those. Where 17 saddles from the same search were set against experiments, mostly for small molecules on silicon and metals, r²SCAN+rVV10's energy from the gas was off by 0.38 eV on average (70% of their mean size), and too low in 16. Against seven measured activation energies of eliminations from silanes, halodisilanes and germanes in the gas, r²SCAN+rVV10 with zero-point terms was off by 0.18 eV on average (8%), and missed our mark on the changes between like reactions (0.28 eV off, or about 100% of their mean size). On those molecules ωB97M-V (7%) and CCSD(T) (5%) met our marks. The highest step of one atom's removal didn't predict the measured activation energies of eight whole etches of Si and SiO₂, and missed our mark. Three of those, all by halogens or their atoms, had a stage for which no path to a stable product was found, and the other five were off by 0.8 eV on average (about 80%). These checks, and any counts of repeated searches, are from calculations in our DFT code, another code. The quickest 26 of 28 steps that were searched afresh in both codes had the same sort of outcome, though in one a search found only a part of the path. Their r²SCAN+rVV10 barriers and other energies differed by a mean 0.018 eV (under 2%), and by at most 0.05 eV but for two reaction energies (0.13 and 0.28 eV), whose searches probably found different products. The other 2 weren't compared. RPBE has no dispersion term, so can put a state that dispersion binds, as it does a large adsorbed molecule, far too high. The methods' agreement is therefore also counted without it. A value “on a cluster” is a hybrid's on the slab, corrected to the named method on a cluster that is cut from it, and so isn't independent of that hybrid's."}, {"for": ["H₂O₂"], "about": "Plane-wave PAW DFT on slabs in VASP 6.6.1, with no zero-point terms. A learned potential proposed the structures, r²SCAN+rVV10 converged them, and any other method is a single point on those. Where 17 saddles from the same search were set against experiments, mostly for small molecules on silicon and metals, r²SCAN+rVV10's energy from the gas was off by 0.38 eV on average (70% of their mean size), and too low in 16. Against seven measured activation energies of eliminations from silanes, halodisilanes and germanes in the gas, r²SCAN+rVV10 with zero-point terms was off by 0.18 eV on average (8%), and missed our mark on the changes between like reactions (0.28 eV off, or about 100% of their mean size). On those molecules ωB97M-V (7%) and CCSD(T) (5%) met our marks. The highest step of one atom's removal didn't predict the measured activation energies of eight whole etches of Si and SiO₂, and missed our mark. Three of those, all by halogens or their atoms, had a stage for which no path to a stable product was found, and the other five were off by 0.8 eV on average (about 80%). These checks, and any counts of repeated searches, are from calculations in our DFT code, another code. The quickest 26 of 28 steps that were searched afresh in both codes had the same sort of outcome, though in one a search found only a part of the path. Their r²SCAN+rVV10 barriers and other energies differed by a mean 0.018 eV (under 2%), and by at most 0.05 eV but for two reaction energies (0.13 and 0.28 eV), whose searches probably found different products. The other 2 weren't compared. RPBE has no dispersion term, so can put a state that dispersion binds, as it does a large adsorbed molecule, far too high. The methods' agreement is therefore also counted without it."}], "members": [{"member": "F₂", "note": "Its own record lists a doubt. A search for the etchant's first reaction there has a record of its own. It's to the lowest product found. The path's own is -7.80 eV in r²SCAN+rVV10.", "r²SCAN+rVV10": -7.87, "HSE06-D3(BJ)": -7.69, "rev-vdW-DF2": -7.47, "RPBE": -6.9}, {"member": "HCl", "note": "Its own record lists a doubt.", "r²SCAN+rVV10": -0.89, "CCSD(T) on a cluster": -0.9, "HSE06-D3(BJ)": -0.88, "rev-vdW-DF2": -0.85, "RPBE": -0.35, "ωB97M-V on a cluster": -0.97}, {"member": "H₂O₂", "note": "Its own record lists a doubt. A search for the etchant's first reaction there has a record of its own.", "r²SCAN+rVV10": -5.24, "HSE06-D3(BJ)": -5.09, "rev-vdW-DF2": -4.92, "RPBE": -4.27}], "agreement": {"margin": 0.03, "all methods but RPBE and CCSD(T) on a cluster and ωB97M-V on a cluster": {"on_each_member's_sign": {"agree": 3, "disagree": 0}, "on_each_pair's_order": {"agree": 3, "disagree": 0}}, "all methods": {"on_each_member's_sign": {"agree": 3, "disagree": 0}, "on_each_pair's_order": {"agree": 3, "disagree": 0}}, "HSE06-D3(BJ) against r²SCAN+rVV10": {"on_each_member's_sign": {"agree": 3, "disagree": 0}, "on_each_pair's_order": {"agree": 3, "disagree": 0}, "mean_difference": 0.113, "mean_absolute_difference_as_percent_of_the_mean_size": 2.4, "mean_absolute_difference_in_changes_between_members_as_percent_of_their_mean_size": 2.4}, "rev-vdW-DF2 against r²SCAN+rVV10": {"on_each_member's_sign": {"agree": 3, "disagree": 0}, "on_each_pair's_order": {"agree": 3, "disagree": 0}, "mean_difference": 0.253, "mean_absolute_difference_as_percent_of_the_mean_size": 5.4, "mean_absolute_difference_in_changes_between_members_as_percent_of_their_mean_size": 5.2}, "RPBE against r²SCAN+rVV10": {"on_each_member's_sign": {"agree": 3, "disagree": 0}, "on_each_pair's_order": {"agree": 3, "disagree": 0}, "mean_difference": 0.827, "mean_absolute_difference_as_percent_of_the_mean_size": 17.7, "mean_absolute_difference_in_changes_between_members_as_percent_of_their_mean_size": 6.2}}}, {"quantity": "the adsorption energy, in eV", "methods_and_checks": [{"for": ["HCl"], "about": "Plane-wave PAW DFT on slabs in VASP 6.6.1, with no zero-point terms. A learned potential proposed the structures, r²SCAN+rVV10 converged them, and any other method is a single point on those. Where 17 saddles from the same search were set against experiments, mostly for small molecules on silicon and metals, r²SCAN+rVV10's energy from the gas was off by 0.38 eV on average (70% of their mean size), and too low in 16. Against seven measured activation energies of eliminations from silanes, halodisilanes and germanes in the gas, r²SCAN+rVV10 with zero-point terms was off by 0.18 eV on average (8%), and missed our mark on the changes between like reactions (0.28 eV off, or about 100% of their mean size). On those molecules ωB97M-V (7%) and CCSD(T) (5%) met our marks. The highest step of one atom's removal didn't predict the measured activation energies of eight whole etches of Si and SiO₂, and missed our mark. Three of those, all by halogens or their atoms, had a stage for which no path to a stable product was found, and the other five were off by 0.8 eV on average (about 80%). These checks, and any counts of repeated searches, are from calculations in our DFT code, another code. The quickest 26 of 28 steps that were searched afresh in both codes had the same sort of outcome, though in one a search found only a part of the path. Their r²SCAN+rVV10 barriers and other energies differed by a mean 0.018 eV (under 2%), and by at most 0.05 eV but for two reaction energies (0.13 and 0.28 eV), whose searches probably found different products. The other 2 weren't compared. RPBE has no dispersion term, so can put a state that dispersion binds, as it does a large adsorbed molecule, far too high. The methods' agreement is therefore also counted without it. A value “on a cluster” is a hybrid's on the slab, corrected to the named method on a cluster that is cut from it, and so isn't independent of that hybrid's."}, {"for": ["H₂O₂"], "about": "Plane-wave PAW DFT on slabs in VASP 6.6.1, with no zero-point terms. A learned potential proposed the structures, r²SCAN+rVV10 converged them, and any other method is a single point on those. Where 17 saddles from the same search were set against experiments, mostly for small molecules on silicon and metals, r²SCAN+rVV10's energy from the gas was off by 0.38 eV on average (70% of their mean size), and too low in 16. Against seven measured activation energies of eliminations from silanes, halodisilanes and germanes in the gas, r²SCAN+rVV10 with zero-point terms was off by 0.18 eV on average (8%), and missed our mark on the changes between like reactions (0.28 eV off, or about 100% of their mean size). On those molecules ωB97M-V (7%) and CCSD(T) (5%) met our marks. The highest step of one atom's removal didn't predict the measured activation energies of eight whole etches of Si and SiO₂, and missed our mark. Three of those, all by halogens or their atoms, had a stage for which no path to a stable product was found, and the other five were off by 0.8 eV on average (about 80%). These checks, and any counts of repeated searches, are from calculations in our DFT code, another code. The quickest 26 of 28 steps that were searched afresh in both codes had the same sort of outcome, though in one a search found only a part of the path. Their r²SCAN+rVV10 barriers and other energies differed by a mean 0.018 eV (under 2%), and by at most 0.05 eV but for two reaction energies (0.13 and 0.28 eV), whose searches probably found different products. The other 2 weren't compared. RPBE has no dispersion term, so can put a state that dispersion binds, as it does a large adsorbed molecule, far too high. The methods' agreement is therefore also counted without it."}], "members": [{"member": "HCl", "note": "Its own record lists a doubt.", "r²SCAN+rVV10": -0.15, "CCSD(T) on a cluster": -0.15, "HSE06-D3(BJ)": -0.18, "rev-vdW-DF2": -0.15, "RPBE": 0.07, "ωB97M-V on a cluster": -0.15}, {"member": "H₂O₂", "note": "Its own record lists a doubt. A search for the etchant's first reaction there has a record of its own.", "r²SCAN+rVV10": -0.26, "HSE06-D3(BJ)": -0.21, "rev-vdW-DF2": -0.22, "RPBE": 0.11}], "agreement": {"margin": 0.03, "all methods but CCSD(T) on a cluster and RPBE and ωB97M-V on a cluster": {"on_each_member's_sign": {"agree": 2, "disagree": 0}, "on_each_pair's_order": {"agree": 0, "disagree": 0, "too_close_to_tell": 1}}, "all methods": {"on_each_member's_sign": {"agree": 0, "disagree": 2}, "on_each_pair's_order": {"agree": 0, "disagree": 1}}, "HSE06-D3(BJ) against r²SCAN+rVV10": {"on_each_member's_sign": {"agree": 2, "disagree": 0}, "on_each_pair's_order": {"agree": 0, "disagree": 0, "too_close_to_tell": 1}, "mean_difference": 0.01, "mean_absolute_difference_as_percent_of_the_mean_size": 19.5, "mean_absolute_difference_in_changes_between_members_as_percent_of_their_mean_size": 72.7}, "rev-vdW-DF2 against r²SCAN+rVV10": {"on_each_member's_sign": {"agree": 2, "disagree": 0}, "on_each_pair's_order": {"agree": 1, "disagree": 0}, "mean_difference": 0.02, "mean_absolute_difference_as_percent_of_the_mean_size": 9.8, "mean_absolute_difference_in_changes_between_members_as_percent_of_their_mean_size": 36.4}, "RPBE against r²SCAN+rVV10": {"on_each_member's_sign": {"agree": 0, "disagree": 2}, "on_each_pair's_order": {"agree": 0, "disagree": 1}, "mean_difference": 0.295, "mean_absolute_difference_as_percent_of_the_mean_size": 143.9, "mean_absolute_difference_in_changes_between_members_as_percent_of_their_mean_size": 136.4}}}]}